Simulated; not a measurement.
{"formula": "YRhAl2", "space_group": "Cmcm", "property": "plasma frequency and Fermi velocity", "method": {"name": "r²SCAN", "program": "The DFT code and BoltzTraP2 26.3.1", "known_error": "In our tests on 28 metals, its plasma frequencies missed the measured ones by 13% in the median and were mostly too high, most of all in the magnets Fe and FeSn, at 1.7 and 2.6 times the measured."}, "notes": ["BoltzTraP2 interpolated the bands from 1576 irreducible k-points. The sums over the Fermi surface are at 300 K, without spin–orbit coupling. The plasma frequency is Drude's, unscreened. All electrons are taken to have one mean free path λ, which isn't calculated. Correlations that make electrons heavier are left out."], "values": {"plasma_frequency_eV": 4.19, "rms_fermi_velocity_1e5_m_per_s": 4.53, "resistivity_times_mean_free_path_1e-16_ohm_m2": 13.6, "lowest_plasma_frequency_eV": 3.64, "highest_plasma_frequency_eV": 4.55, "resistivity_times_mean_free_path_along_best_axis_1e-16_ohm_m2": 12.3, "resistivity_times_mean_free_path_along_worst_axis_1e-16_ohm_m2": 16.8}, "structure": {"cell": {"a": 4.182, "b": 10.115, "c": 7.116}, "sites": [["Y", "4c", 0, 0.0634, 0.25], ["Rh", "4c", 0, 0.7862, 0.25], ["Al", "8f", 0, 0.3434, 0.0558]], "relaxed_in": "r²SCAN", "starting_structure": "a calculated one from the Open Quantum Materials Database"}, "ground_state": {"method": "r²SCAN", "program": "dft", "energy_above_hull_meV_per_atom": 13, "magnetic_order": "none"}, "notes_on_the_results": {"notes": ["The plasma frequency is 4.55 eV along a, 4.34 along c and 3.64 along b, with a root mean square of 4.19. On their own k-mesh, these sums have 0.62 states per eV and atom at the Fermi level.", "The resistivity times λ is 12.3 × 10⁻¹⁶ Ω m² along a, 12.6 along c and 16.8 along b, with a harmonic mean of 13.6."]}, "run_times": {"this_property": ["r²SCAN single point with band energies (8 atoms, 288 k-points, bands at 102 k-points): 14 s on 4 vCPUs (AMD EPYC).", "r²SCAN single point with band energies, 6 runs (8 atoms, 288 k-points): from 5 s (bands at 228 k-points) to 17 s (bands at 1,576 k-points) on 16 vCPUs (AMD EPYC), summing to 57 s.", "BoltzTraP2, band interpolation and Boltzmann transport, 4 runs (8 atoms, 5 bands): from 5 s (102 irreducible k-points) to 16 s (1,576 irreducible k-points) on 4 vCPUs (AMD EPYC), summing to 35 s.", "Together these used 18 vCPU-minutes."]}}